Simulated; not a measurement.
{"formula": "LaPt2Al5", "space_group": "Immm", "property": "electric field gradients and quadrupole couplings", "method": {"name": "r²SCAN", "program": "dft", "known_error": "These runs use's own PAW data, which differ from the ground state's."}, "notes": ["The gradients are for atoms at rest. Vzz is the tensor's principal value of largest size. A coupling is the size of eQVzz/h, for the isotope's tabulated quadrupole moment Q (Stone, IAEA, INDC(NDS)-0833, 2021). A site's number counts its element's sites in the structure's order.", "Spin–orbit coupling is left out, which can move the gradients at and beside Pt. In our tests it moved some heavy elements' by next to nothing, and Bi's in Bi₂Se₃ by over half.", "We haven't compared a gradient at Pt with measurement, so the known error doesn't cover it."], "caution": "Some of these results are doubtful; see the notes after them.", "structure": {"cell": {"a": 4.136, "b": 7.255, "c": 9.962}, "sites": [["La", "2a", 0, 0, 0], ["Pt", "4j", 0.5, 0, 0.2608], ["Al", "2d", 0.5, 0, 0.5], ["Al", "8l", 0, 0.1887, 0.3459]], "relaxed_in": "r²SCAN", "starting_structure": "a calculated one, made by putting other elements into a structure from the Materials Project or the Crystallography Open Database and relaxing it with the learned potential PET-OMat"}, "values": {"sites": {"La": {"Vzz_1e21_V_per_m2": 16.5, "asymmetry": 0.11, "isotope": "139La", "quadrupole_coupling_size_MHz": 82.0, "highest_NQR_line_MHz": 17.5}, "Pt": {"Vzz_1e21_V_per_m2": 2.06, "asymmetry": 0.03, "Vzz_axis": "along b"}, "Al1": {"Vzz_1e21_V_per_m2": -5.5, "asymmetry": 0.03, "isotope": "27Al", "quadrupole_coupling_size_MHz": 19.5, "highest_NQR_line_MHz": 5.85}, "Al2": {"Vzz_1e21_V_per_m2": -1.85, "asymmetry": 0.77, "isotope": "27Al", "quadrupole_coupling_size_MHz": 6.57, "highest_NQR_line_MHz": 1.81}}}, "ground_state": {"method": "r²SCAN", "program": "dft", "energy_above_hull_meV_per_atom": 12, "magnetic_order": "none"}, "notes_on_the_results": {"notes": ["At Pt, a coarser mesh of k-points changes the gradient by 7%.", "By Löwdin's projections in the DFT code, Pt's d orbitals hold 9.02 electrons, and dxy + dx²−y² − (dxz + dyz)/2 − dz² is +0.02, with z along the axis of Vzz. These counts move charge from anions to cations, so they compare only between sites with like neighbours, and to about 0.03 electron. A positive imbalance makes Vzz more positive, but uneven p orbitals, which aren't counted, often outweigh it.", "The gradient at Pt is what is left of large parts that cancel.", "At La, Al1 and Al2, a coarser mesh of k-points may change the gradient by up to a quarter, or by 0.04 × 10²¹ V/m² where it is small."]}, "run_times": {"this_property": ["r²SCAN single point with electric field gradients (8 atoms, 2,880 k-points): 3.3 min on 4 vCPUs (Intel Xeon).", "r²SCAN single point with electric field gradients on a coarser k-mesh as a check (8 atoms, 1,215 k-points): 28 s on 4 vCPUs (Intel Xeon).", "r²SCAN single point (8 atoms, 576 k-points): 16 s on 4 vCPUs (AMD EPYC).", "Together these used 16 vCPU-minutes."]}}